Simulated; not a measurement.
{"formula": "BaLaCuTe2Se", "space_group": "Cmcm", "property": "effective masses", "method": {"name": "r²SCAN+rVV10 without spin–orbit coupling or phonons, as the bare bands' conductivity masses, averaged over each edge's carriers at 300 K", "program": "The DFT code and BoltzTraP2 26.3.1", "known_error": "In our tests against HSE06 with spin–orbit coupling, r²SCAN's mean masses were 8% off for the electrons of 12 semiconductors and 13% off for the holes of nine, which were mostly too light."}, "notes": ["A carrier's mass is the harmonic mean over directions.", "The distance to the next band is the least at one k-point, among the states within 0.1 eV of the edge.", "Spin–orbit coupling on its heavy atoms can change the masses markedly.", "Coordinates of k are in the reciprocal axes of the conventional cell.", "The remaining notes are on the crystal's structure and ground state.", "r²SCAN+rVV10 puts Cu's and Ag's filled d levels too high, so such a compound's gap is typically 0.6 to 1.1 eV too narrow, and can close.", "With spin–orbit coupling a gap in r²SCAN+rVV10 is usually too narrow, so it needn't be nearer the real one than the gap without."], "values": {"electron_mass_mₑ": 0.54, "electron_masses_by_direction_mₑ": {"along a": 0.35, "along b": 0.64, "along c": 0.86}, "electron_density_of_states_mass_mₑ": 0.57, "effective_density_of_conduction_states_at_300_K_per_cm3": 1.1e+19, "conduction_bottom_at": "zone-boundary point k = (0, 1, 0)", "distance_to_the_next_conduction_band_eV": 0.45, "hole_mass_mₑ": 0.78, "hole_masses_by_direction_mₑ": {"along a": 0.48, "along b": 0.79, "along c": 2.1}, "hole_density_of_states_mass_mₑ": 0.91, "effective_density_of_valence_states_at_300_K_per_cm3": 2.2e+19, "valence_top_at": "Γ", "distance_to_the_next_valence_band_eV": 0.01}, "structure": {"cell": {"a": 4.448, "b": 14.692, "c": 11.268}, "sites": [["Ba", "4c", 0, 0.272, 0.25], ["La", "4a", 0, 0, 0], ["Cu", "4c", 0, 0.5324, 0.25], ["Te", "8f", 0, 0.3542, 0.5698], ["Se", "4c", 0, 0.9379, 0.25]], "relaxed_in": "r²SCAN+rVV10", "starting_structure": "a calculated one from the Open Quantum Materials Database"}, "ground_state": {"method": "r²SCAN+rVV10", "program": "dft", "energy_above_hull_meV_per_atom": 7, "magnetic_order": "none"}, "run_times": {"this_property": ["r²SCAN+rVV10 single point with band energies, 6 runs (12 atoms, 24 k-points): from 10 s (bands at 40 k-points) to 40 s (bands at 248 k-points) on 16 vCPUs (AMD EPYC), summing to 2.3 min.", "BoltzTraP2, band interpolation and Boltzmann transport (12 atoms, 6 bands, 497 irreducible k-points): 11 s on 4 vCPUs (Intel Xeon).", "Together these used 38 vCPU-minutes."]}}